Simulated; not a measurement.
{"formula": "Sc2Pd4GaAl", "space_group": "P-3m1", "property": "orbital make-up of the electronic states", "method": {"name": "r²SCAN, with Löwdin's projections of the states", "program": "our DFT code", "known_error": "In our tests on 61 crystals, our DFT code and VASP agreed within 0.05 eV on a centre and 1 point on a share nine times in ten, but another choice of orbitals often changes a share by 10 to 60% of itself, and typically moves a centre by 0.1 eV, or by 0.3 for an early metal's d and 0.7 for a metal's p."}, "notes": ["Our DFT code projects the states on free atoms' orbitals, made orthogonal by Löwdin's method, and our own script averages over energy, so counts and shares are approximate.", "A shell's centre is the mean energy of the middle 80% of its filled states, over all its element's atoms, and its marks are the means around their 10% and 90% points. Its count includes its share of the bonds, so a formally empty shell has one too.", "Energies are from the Fermi level, and states are counted down to −12 eV, or −17 for Sc 3d, Ga 4s, Ga 4p and Al 3p. A shell may have gaps between its marks, so its centre is a mean and needn't be a level. Weight in a distant band can pull a mark far out, and the centre too.", "Densities of states are of both spins, and are converged to about 5%, except beside narrow peaks and in dips. Those at the Fermi level are averaged over about 0.1 eV, so beside a steep edge they take in its tail.", "The rest of the states lies in shells that aren't named, such as most elements' outer s, or in no orbital, as between the atoms. Most metals' empty p shells aren't projected on, so their neighbours' counts and shares take in part of that weight.", "The d shell of Sc is wide enough to take in part of the neighbours' states, so its weight in the filled states and at the Fermi level can be too high."], "values": {"filled_shells": {"Sc 3d": {"electrons_per_atom": 1.7, "centre_eV": -2.24, "lower_mark_eV": -5.2, "upper_mark_eV": -0.2}, "Pd 4d": {"electrons_per_atom": 9.3, "centre_eV": -3.58, "lower_mark_eV": -5.0, "upper_mark_eV": -2.1}, "Ga 4s": {"electrons_per_atom": 1.3, "centre_eV": -6.72, "lower_mark_eV": -8.4, "upper_mark_eV": -1.5}, "Ga 4p": {"electrons_per_atom": 2.3, "centre_eV": -3.13, "lower_mark_eV": -5.4, "upper_mark_eV": -0.3}, "Al 3p": {"electrons_per_atom": 2.2, "centre_eV": -3.12, "lower_mark_eV": -5.5, "upper_mark_eV": -0.3}}, "states_at_the_fermi_level_per_eV_per_atom": 0.65, "mean_states_per_eV_per_atom_in_ranges_from_the_fermi_level": {"−1.5 to 0 eV": 0.45, "−0.3 to 0 eV": 0.57, "0 to 0.3 eV": 0.64, "0 to 1.5 eV": 0.54}, "shares_at_the_fermi_level_percent": {"Sc 3d": 34, "Al 3p": 18, "Ga 4p": 17, "Pd 4d": 13, "Ga 4s": 1, "the rest": 17}, "states_at_the_fermi_level_per_eV_per_atom_of_its_element": {"Sc 3d": 0.9, "Pd 4d": 0.17, "Ga 4s": 0.042, "Ga 4p": 0.86, "Al 3p": 0.94}}, "structure": {"cell": {"a": 4.266, "c": 8.62}, "sites": [["Sc", "2d", "1/3", "2/3", 0.2489], ["Pd", "2d", "1/3", "2/3", 0.5846], ["Pd", "2d", "1/3", "2/3", 0.9139], ["Ga", "1a", 0, 0, 0], ["Al", "1b", 0, 0, 0.5]], "relaxed_in": "r²SCAN", "starting_structure": "a calculated one from the Open Quantum Materials Database"}, "ground_state": {"method": "r²SCAN", "program": "our DFT code", "energy_above_hull_meV_per_atom": 31, "magnetic_order": "none"}, "notes_on_the_results": {"notes": ["Within 1.5 eV of the Fermi level the density of states, per eV and atom and averaged over about 0.1 eV, is highest (0.79) at +1.15 eV. Within 1.5 eV of the Fermi level it is lowest (0.24) at +0.70 eV."]}, "run_times": {"this_property": ["Our DFT code, r²SCAN single point with density of states (8 atoms, 400 k-points, 2,592-point k-mesh for the density of states): 12 s on 16 vCPUs (AMD EPYC)."]}}